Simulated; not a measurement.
{"formula": "MgHfCo2", "space_group": "P4/mmm", "property": "Bader charges", "method": {"name": "r²SCAN, with Bader's analysis of the density", "program": "our DFT code", "known_error": "In our tests on over 100 crystals, our DFT code's and VASP's mean charges of an element differed by 0.01 e in the median, and by about 0.3 e at most, in perchlorates, where our DFT code's match a calculation with all the electrons."}, "notes": ["A Bader charge is not an oxidation state: in a salt it's usually smaller, and in an alloy it also counts how the atoms share the space.", "Our own script averages the atoms' charges, and gives any maximum of the density on a bond between two like atoms of a non-metal or metalloid to those atoms.", "Electrons between the atoms, as in an electride, count as an atom's unless the density has a maximum there.", "The values leave out spin–orbit coupling.", "The remaining notes are on the crystal's structure and ground state.", "r²SCAN puts the magnetic metals Cr, Fe and Co too low in energy beside many of their compounds, so one that has been made can seem unstable, most of all where that element is among its competing phases.", "r²SCAN can give a metal moments that are too large, or that the real one lacks, and can choose the wrong order."], "values": {"mean_charges_e": {"Mg": 1.55, "Hf": 1.31, "Co": -1.43}, "mean_basin_volumes_Å3": {"Mg": 5.7, "Hf": 13.8, "Co": 20.4}}, "structure": {"cell": {"a": 3.142, "c": 6.104}, "sites": [["Mg", "1a", 0, 0, 0], ["Hf", "1b", 0, 0, 0.5], ["Co", "2h", 0.5, 0.5, 0.2603]], "relaxed_in": "r²SCAN", "starting_structure": "a calculated one from the Alexandria database"}, "ground_state": {"method": "r²SCAN", "program": "our DFT code", "energy_above_hull_meV_per_atom": 66, "magnetic_order": "antiferromagnetic"}, "run_times": {"this_property": ["Our DFT code, r²SCAN single point with Bader charges (4 atoms, 3,388 k-points, spin-polarised): 4.2 min on 4 vCPUs (Intel Xeon)."]}}